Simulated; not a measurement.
{"formula": "Mn3GeO6", "space_group": "R3", "property": "Bader charges", "method": {"name": "r²SCAN+U (U = 1.7 eV on Mn), with Bader's analysis of the density", "program": "our DFT code", "known_error": "In our tests on over 100 crystals, our DFT code's and VASP's mean charges of an element differed by 0.01 e in the median, and by about 0.3 e at most, in perchlorates, where our DFT code's match a calculation with all the electrons."}, "notes": ["Sites are numbered by element in the order of the structure's list, and are given only where an element's atoms differ by 0.05 e or more.", "A Bader charge is not an oxidation state: in a salt it's usually smaller, and in an alloy it also counts how the atoms share the space.", "Our own script averages the atoms' charges, and gives any maximum of the density on a bond between two like atoms of a non-metal or metalloid to those atoms.", "The remaining notes are on the crystal's structure and ground state.", "In our tests on oxides, the gap in r²SCAN with a U missed measured ones by 0.5 eV on average, and was about as often too wide as too narrow.", "r²SCAN+U can choose the wrong magnetic order, or give one to a crystal that really has none."], "structure": {"cell": {"a": 5.023, "c": 14.259}, "sites": [["Mn", "3a", 0, 0, 0], ["Mn", "3a", 0, 0, 0.2052], ["Mn", "3a", 0, 0, 0.4805], ["Ge", "3a", 0, 0, 0.6836], ["O", "9b", 0.0159, 0.6316, 0.2657], ["O", "9b", 0.0429, 0.3437, 0.7487]], "relaxed_in": "r²SCAN+U (U = 1.7 eV on Mn)", "starting_structure": "a calculated one from the Alexandria database"}, "values": {"mean_charges_e": {"Mn": 1.71, "Ge": 2.51, "O": -1.27}, "charges_of_unlike_sites_e": {"Mn1": 1.98, "Mn2": 1.55, "Mn3": 1.58}, "mean_basin_volumes_Å3": {"Mn": 8.8, "Ge": 6.2, "O": 11.9}}, "ground_state": {"method": "r²SCAN+U", "program": "our DFT code", "energy_above_hull_meV_per_atom": 25, "magnetic_order": "ferrimagnetic"}, "run_times": {"this_property": ["Our DFT code, r²SCAN+U single point with Bader charges (10 atoms, 432 k-points, spin-polarised): 23 s on 16 vCPUs (AMD EPYC)."]}}